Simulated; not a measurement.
{"formula": "Y4Pd2In5", "space_group": "P2/m", "property": "orbital make-up of the electronic states", "method": {"name": "r²SCAN, with Löwdin's projections of the states", "program": "our DFT code", "known_error": "In our tests on 61 crystals, our DFT code and VASP agreed within 0.05 eV on a centre and 1 point on a share nine times in ten, but another choice of orbitals often changes a share by 10 to 60% of itself, and typically moves a centre by 0.1 eV, or by 0.3 for an early metal's d and 0.7 for a metal's p."}, "notes": ["Our DFT code projects the states on free atoms' orbitals, made orthogonal by Löwdin's method, and our own script averages over energy, so counts and shares are approximate.", "A shell's centre is the mean energy of the middle 80% of its filled states, over all its element's atoms, and its marks are the means around their 10% and 90% points. Its count includes its share of the bonds, so a formally empty shell has one too.", "Energies are from the Fermi level, and states are counted down to −12 eV, or −17 for Y 4d, In 5s and In 5p. A shell may have gaps between its marks, so its centre is a mean and needn't be a level. Weight in a distant band can pull a mark far out, and the centre too.", "Densities of states are of both spins, and are converged to about 5%, except beside narrow peaks and in dips. Those at the Fermi level are averaged over about 0.1 eV, so beside a steep edge they take in its tail.", "The rest of the states lies in shells that aren't named, such as most elements' outer s, or in no orbital, as between the atoms. Most metals' empty p shells aren't projected on, so their neighbours' counts and shares take in part of that weight.", "The d shell of Y is wide enough to take in part of the neighbours' states, so its weight in the filled states and at the Fermi level can be too high.", "These states are calculated without spin–orbit coupling, which would split In 5p."], "values": {"filled_shells": {"Y 4d": {"electrons_per_atom": 2.0, "centre_eV": -2.22, "lower_mark_eV": -5.3, "upper_mark_eV": -0.3}, "Pd 4d": {"electrons_per_atom": 9.3, "centre_eV": -3.55, "lower_mark_eV": -4.4, "upper_mark_eV": -2.5}, "In 5s": {"electrons_per_atom": 1.1, "centre_eV": -5.6, "lower_mark_eV": -7.8, "upper_mark_eV": -2.3}, "In 5p": {"electrons_per_atom": 2.2, "centre_eV": -2.36, "lower_mark_eV": -6.1, "upper_mark_eV": -0.5}}, "states_at_the_fermi_level_per_eV_per_atom": 0.57, "mean_states_per_eV_per_atom_in_ranges_from_the_fermi_level": {"−1.5 to 0 eV": 0.56, "−0.3 to 0 eV": 0.52, "0 to 0.3 eV": 0.61, "0 to 1.5 eV": 0.54}, "shares_at_the_fermi_level_percent": {"Y 4d": 52, "In 5p": 32, "Pd 4d": 3, "In 5s": 3, "the rest": 10}, "states_at_the_fermi_level_per_eV_per_atom_of_its_element": {"Y 4d": 0.81, "Pd 4d": 0.11, "In 5s": 0.04, "In 5p": 0.4}}, "structure": {"cell": {"a": 7.672, "b": 3.604, "c": 9.72, "beta": 94.47}, "sites": [["Y", "2m", 0.2686, 0, 0.5586], ["Y", "2m", 0.3249, 0, 0.139], ["Pd", "2n", 0.4292, 0.5, 0.3621], ["In", "1b", 0, 0.5, 0], ["In", "2n", 0.0489, 0.5, 0.3167], ["In", "2n", 0.3233, 0.5, 0.8465]], "relaxed_in": "r²SCAN", "starting_structure": "a calculated one from the Alexandria database"}, "ground_state": {"method": "r²SCAN", "program": "our DFT code", "energy_above_hull_meV_per_atom": 67, "magnetic_order": "none"}, "notes_on_the_results": {"notes": ["Within 1.5 eV of the Fermi level the density of states, per eV and atom and averaged over about 0.1 eV, is highest (0.68) at +1.25 eV. Within 1.5 eV of the Fermi level it is lowest (0.39) at the upper end of that range."]}, "run_times": {"this_property": ["Our DFT code, r²SCAN single point with density of states (11 atoms, 200 k-points, 1,134-point k-mesh for the density of states): 69 s on 16 vCPUs (Intel Xeon)."]}}